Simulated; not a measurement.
{"material": "amorphous C₃₈H₃₁Si₃₁ at 2.325 g/cm³", "nominal_atomic_percent": {"C": 38.0, "H": 31.0, "Si": 31.0}, "how_its_cells_were_made": "Learned potentials (NEPs) cooled 6 melts of about 129 atoms (starting temperature 3400 to 3900 K) at 7.8 to 34 K/ps, at the stated density. Of several coolings of each, the amorphous one of lowest energy was annealed by the learned potential PET-MAD. The amorphous ones were 6 from the NEP fitted to PBEsol. VASP, in r²SCAN+rVV10 without spin, then relaxed each glass's atoms at 0 K. Springs hindered gas molecules from forming while it was hot. The density is an input. So fast a quench leaves far more dangling bonds than a real film has, and the composition may really crystallise or unmix.", "cells": 6, "density": {"method": "It's an input.", "g_per_cm3": 2.33}, "pressure": {"method": "The static pressure at that density, in r²SCAN+rVV10 by our DFT code.", "known_error": "It was within 1.5 GPa of VASP's in 19 films. It depends on the quench, and isn't a prediction of a deposited film's stress.", "gpa": -2.6}, "thermal_conductivity": {"method": "Calculated by the harmonic theory of Allen and Feldman, in r²SCAN+rVV10 without spin, by our plane-wave PAW DFT code. That relaxed each cell's atoms again at its volume, to 0.003 eV/Å, and found its force constants by perturbation theory, at 500 eV and the k-point (¼, ¼, ¼). They were interpolated to 4×4×4 wavevectors, with the long-ranged forces of the Born charges. Those forces are left out in cells 2 and 4, where the filled and empty levels at that k-point, which may be a defect's, lie within 0.5 eV, and the levels there are smeared by 0.05 eV. A mode's diffusivity sums its couplings to the others by the heat flux, and we gave that sum's delta function a Gaussian's standard deviation of 1.8 meV, which is four spacings of the lower half of the modes. The modes have Bose–Einstein statistics, and the structure is frozen at every temperature. Anharmonicity, the long free paths of sound waves, any electrons' heat and a film's interfaces are left out.", "known_error": "It failed its check, and can read far too low. For 17 films of silicon nitride, silicon and carbon at room temperature, it gave a median 0.7 of the measured value, and 0.4 to 1.0 for eight in ten. It told them apart no better than one constant does. Hydrogenated silicon came out at a third of the measured value, and a bulk diamond-like carbon at under a tenth. Three carbon films read 0.8 to 1.5 at room temperature, and 0.4 to 0.9 at 100 K.", "numerical_tests": "In tests on ten networks' cells, more k-points moved the value at 300 K by 1% or less, and the Born charges' forces by up to 3%. Twice the atoms raised silicon's by 11%. VASP's force constants, with our own sum, agreed within about 1% in one cell.", "cautions": ["Some of these results are doubtful; see the notes after them."], "at_300_k_w_per_m_k": 0.992, "its_standard_error_over_the_cells": 0.02, "by_cell_at_300_k_w_per_m_k": {"1": 1.07, "2": 0.967, "3": 1.05, "4": 0.939, "5": 0.938, "6": 0.981}, "thermal_diffusivity_at_300_k_mm2_per_s": 0.5, "by_temperature_w_per_m_k": {"100 K": 0.397, "150 K": 0.622, "200 K": 0.786, "250 K": 0.905, "300 K": 0.992, "400 K": 1.11, "500 K": 1.17, "600 K": 1.21}, "notes_on_the_results": {"cautions": ["In every cell, halving or doubling the Gaussian changes the value at 100 K by 15 to 22%."]}}, "minimum_thermal_conductivity": {"method": "Cahill and Pohl's formula, for comparison, with the speeds of sound from Voigt's averages of VASP's r²SCAN+rVV10 elastic constants. For those a learned potential proposed how the ions follow a strain.", "known_error": "For 17 films, the value at 300 K was a median 0.75 of the measured one, and 0.55 to 1.5 for eight in ten. It told them apart no better than one constant does.", "longitudinal_and_transverse_speeds_km_per_s": [9.45, 5.84], "at_300_k_w_per_m_k": 1.7, "at_high_temperature_w_per_m_k": 2.6}, "thermodynamics": {"method": "Our harmonic sums over the same r²SCAN+rVV10 modes of our DFT code, at constant volume.", "known_error": "They weren't checked against measurements. They leave out anharmonicity, expansion, the glass transition and the configurational entropy.", "heat_capacity_j_per_g_k": {"100 K": 0.182, "150 K": 0.36, "200 K": 0.539, "250 K": 0.706, "300 K": 0.853, "400 K": 1.08, "500 K": 1.24, "600 K": 1.35}, "vibrational_entropy_at_300_k_j_per_k_and_mole_of_atoms": 8.08, "zero_point_energy_mev_per_atom": 160.0}, "vibrations": {"method": "Our sums over the same harmonic r²SCAN+rVV10 modes and Allen–Feldman diffusivities of our DFT code, with the cells pooled. A participation ratio is 1 where all atoms share a mode's energy equally.", "known_error": "They weren't checked against measurements. In four cells of various glasses, VASP's wavenumbers agreed within about 5 cm⁻¹ (root mean square). So small a cell describes the lowest band poorly, and overstates a localised mode's participation ratio.", "columns": ["per cent of the modes", "their mean diffusivity in mm²/s", "per cent of the conductivity at 300 K", "their mean participation ratio at Γ", "per cent of the infrared intensity at Γ, by the Born charges of cells 1, 3, 5 and 6"], "by_wavenumber_per_cm": {"0 to 200": [5.3, 1.367, 29.9, 0.28, 0.5], "200 to 400": [20.3, 0.638, 47.0, 0.33, 2.1], "400 to 600": [15.0, 0.336, 14.2, 0.29, 6.7], "600 to 800": [21.2, 0.163, 6.2, 0.25, 53.0], "800 to 1000": [18.2, 0.117, 2.5, 0.15, 25.8], "1000 to 1200": [6.8, 0.031, 0.2, 0.05, 4.4], "1200 to 1400": [2.0, 0.005, 0.0, 0.03, 0.3], "1400 to 1600": [0.9, 0.004, 0.0, 0.03, 0.2], "1600 to 1800": [0.1, 0.022, 0.0, 0.01, 1.4], "2000 to 2200": [1.1, 0.002, 0.0, 0.01, 1.9], "2200 to 2400": [0.9, 0.001, 0.0, 0.01, 0.9], "2600 to 2800": [0.1, 0.001, 0.0, 0.01, 0.5], "2800 to 3000": [2.9, 0.001, 0.0, 0.01, 1.0], "3000 to 3200": [5.2, 0.001, 0.0, 0.01, 0.6], "3200 to 3400": [0.1, 0.007, 0.0, 0.02, 0.1]}}, "dielectric_response": {"method": "Perturbation theory in r²SCAN+rVV10 by our DFT code, on a shifted 2×2×2 mesh, with the ions' part from the harmonic modes at Γ. One soft mode can dominate that part in a cell, so these are medians over cells 1, 3, 5 and 6.", "known_error": "These weren't checked against measurements, and defect levels in a quenched cell's gap can inflate them. In 16 cells the electronic constant was a median 7% above that of a method in VASP, and the static one 11%.", "electronic_dielectric_constant": 5.65, "static_dielectric_constant": 8.41, "mean_born_charges_e": {"C": -1.97, "H": -0.11, "Si": 2.5}}, "run_times": ["r²SCAN+rVV10 relaxation, perturbation theory with a field and Allen–Feldman sums in our DFT code, 4 runs (129 atoms): 651 to 883 s each on 16 vCPUs (AMD EPYC).", "r²SCAN+rVV10 relaxation, perturbation theory and Allen–Feldman sums in our DFT code, 2 runs (129 atoms): 652 to 699 s each on 16 vCPUs (AMD EPYC)."]}